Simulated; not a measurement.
{"conductor": "TaSi2 (C40)", "space_group": "P6_222 (180)", "shape": "a free-standing wire along [10-10]", "atoms_in_the_bare_cut's_repeat": "Ta14Si28", "nominal_diameter_nm_at_r²SCAN's_lattice": 0.97, "series": ["The wires of TaSi2 (C40) along [10-10]"], "about": "The ballistic conductance counts the channels that are open along the current, with the atoms at rest. It's the most that this perfect periodic structure could pass, with ideal contacts, and isn't a resistivity: a real line conducts far less once it's longer than a mean free path, and roughness can scatter its surface's states most.", "method": "Plane-wave PAW DFT in VASP, in r²SCAN, PBEsol, RPBE and PBEsol+SOC, at 450 eV, with the datasets Si and Ta_pv, about 11 Å of vacuum and no dipole correction. The structure is r²SCAN's, and in PBEsol and RPBE it's scaled evenly to that method's own bulk volume, without being relaxed again. PBEsol+SOC adds spin–orbit coupling to PBEsol's converged potential, without further self-consistency. The self-consistent run, which gives the work function, has a Gaussian smearing of 0.06 eV, and k-points that span 60 Å or more. In its fixed potential we took the bands and their slopes at 24 k-points in r²SCAN, on a mesh that is 3 times as fine near the Fermi level. Our own script then continued each level linearly across its cell of that mesh, found the chemical potential at 300 K, and averaged the number of open channels over the electrons' energies. The bulk's values are calculated likewise, along the same direction. The nominal diameter and cross-section are those of a cylinder that holds the conductor's atoms at the bulk's mean volume for an atom. The excess energy is at 0 K, over as much of the bulk crystal as its atoms make. 1 fΩ m² is 10⁻¹⁵ Ω m², and one quantum is 77.5 µS.", "structure_found_by": "Of the round cuts of about this diameter through the crystal, we took the one that breaks the fewest bonds for its girth and keeps near the formula, by a count of bonds and not by DFT. It keeps r²SCAN's bulk lattice along its axis, in the shortest repeat. PBEsol relaxed all its atoms, both as cut and from a shaken start with no symmetry. The shaken one ended no lower, to within 11 meV, so r²SCAN then relaxed the other. Longer repeats and other packings weren't searched, so it needn't be the lowest form, and a real wire might reconstruct or break up. r²SCAN's relaxation has 0.1 eV of smearing, and k-points that span 80 Å or more. With those it also tried a start with parallel moments and one with mixed signs. No moment of 0.1 μB stayed that lowers the cell by 3 meV, so the final runs start with no spin.", "tests": "Our sums gave free electrons' exact conductance within 1% in one, two and three dimensions, but they can miscount at a node or a small gap, usually upwards, unless the mesh there is very fine. Several metals' bulk conductances are within about 1% of those that a second code, our DFT code, gave by another method, and CoSi's and CuAl2's within 3%. A finer mesh moved most tested bulks' by at most about 1%. In six wires, of Cu, Ru, Mo, NiAl, CoSi and NbAs, a cutoff of 600 eV, 5 Å more vacuum or denser k-points in the self-consistent run moved r²SCAN's conductance by at most 1.3%, its excess energy by 0.2% and its work function by 0.09 eV (2%). Two other settings matter more. ", "lab_check": "The conductance hasn't been checked against measurements. The work functions missed our check, on 24 clean faces of ten elements, in films of 1.5 nm or more, against Derry, Kern and Worth's recommended values (as arXiv:1902.07811 quotes them). On average r²SCAN's were 0.28 eV (5.9%) off, PBEsol's 0.20 eV (4.2%) and RPBE's 0.41 eV (8.7%), mostly too low, where our mark was 5%. Their changes between faces were 38 to 43% off, against a mark of 35%, though about 89% had the right sign.", "doubts": ["Some of these results are doubtful; see the notes after them."], "results": {"r²SCAN": {"ballistic_conductance_along": {"[10-10]": {"in_quanta_of_2e2_over_h": 3.06, "per_area_of_the_cross_section_per_fOhm_m2": 0.324, "the_bulk's_per_fOhm_m2": 0.355, "over_the_bulk's": 0.911, "quanta_with_the_chemical_potential_shifted_by_eV": {"-0.2": 2.88, "-0.1": 2.05, "+0.1": 3.14, "+0.2": 2.36}, "conductivity_over_the_bulk's_if_all_states_had_one_lifetime": 0.491}}, "density_of_states_at_the_chemical_potential_per_eV_and_atom_of_the_conductor": 0.477, "the_bulk's_density_of_states": 0.301, "work_function_eV": 4.38, "excess_energy_eV_per_atom": 0.799, "excess_energy_per_nominal_surface_J_m2": 2.14}, "PBEsol": {"lengths_scaled_by": 0.9975, "ballistic_conductance_along": {"[10-10]": {"in_quanta_of_2e2_over_h": 3.01, "per_area_of_the_cross_section_per_fOhm_m2": 0.321, "the_bulk's_per_fOhm_m2": 0.359, "over_the_bulk's": 0.893, "quanta_with_the_chemical_potential_shifted_by_eV": {"-0.2": 2.6, "-0.1": 2.17, "+0.1": 3.33, "+0.2": 2.48}, "conductivity_over_the_bulk's_if_all_states_had_one_lifetime": 0.512}}, "density_of_states_at_the_chemical_potential_per_eV_and_atom_of_the_conductor": 0.48, "the_bulk's_density_of_states": 0.326, "work_function_eV": 4.41, "excess_energy_eV_per_atom": 0.87, "excess_energy_per_nominal_surface_J_m2": 2.34}, "RPBE": {"lengths_scaled_by": 1.0097, "ballistic_conductance_along": {"[10-10]": {"in_quanta_of_2e2_over_h": 3.05, "per_area_of_the_cross_section_per_fOhm_m2": 0.317, "the_bulk's_per_fOhm_m2": 0.353, "over_the_bulk's": 0.898, "quanta_with_the_chemical_potential_shifted_by_eV": {"-0.2": 3.16, "-0.1": 2.37, "+0.1": 2.98, "+0.2": 2.62}, "conductivity_over_the_bulk's_if_all_states_had_one_lifetime": 0.514}}, "density_of_states_at_the_chemical_potential_per_eV_and_atom_of_the_conductor": 0.505, "the_bulk's_density_of_states": 0.338, "work_function_eV": 4.25, "excess_energy_eV_per_atom": 0.713, "excess_energy_per_nominal_surface_J_m2": 1.87}, "PBEsol+SOC": {"lengths_scaled_by": 0.9975, "ballistic_conductance_along": {"[10-10]": {"in_quanta_of_2e2_over_h": 2.55, "per_area_of_the_cross_section_per_fOhm_m2": 0.271, "the_bulk's_per_fOhm_m2": 0.359, "over_the_bulk's": 0.756, "quanta_with_the_chemical_potential_shifted_by_eV": {"-0.2": 1.9, "-0.1": 2.45, "+0.1": 2.68, "+0.2": 2.44}, "conductivity_over_the_bulk's_if_all_states_had_one_lifetime": 0.441}}, "density_of_states_at_the_chemical_potential_per_eV_and_atom_of_the_conductor": 0.467, "the_bulk's_density_of_states": 0.339}}, "agreement_on_the_conductance_per_area": {"[10-10]": {"range_across_methods_as_percent_of_their_mean": 17, "it_is": "below the bulk's in every method"}}, "inside_the_wire": {"about": "In r²SCAN. The shares of the conductance along [10-10] weigh each state by its projections on the atoms' spheres, which favour d orbitals.", "a_bond_joins_atoms_of_the_ideal_cut_within_A": 3.13, "percent_of_the_bulk's_bonds_lost": 23, "mean_change_in_a_bond's_length_percent": -0.6, "widest_distance_across_between_nuclei_A": 8.5, "percent_of_atoms_that_lost_a_bond": 71, "percent_of_the_conductance_on_those": 85}, "structure_in_r²SCAN": {"repeat_A": [[8.2839, 0.0, 0.0]], "currents'_directions": {"[10-10]": [1.0, 0.0, 0.0]}, "atoms_A": [["Si", 7.581, 3.668, 7.235], ["Si", 0.703, 5.882, 7.235], ["Ta", 2.054, 3.504, 7.16], ["Ta", 6.229, 6.046, 7.16], ["Si", 3.53, 6.028, 7.172], ["Si", 4.754, 3.522, 7.172], ["Si", 0.703, 3.668, 9.306], ["Si", 7.581, 5.882, 9.307], ["Ta", 2.054, 6.046, 9.381], ["Ta", 6.229, 3.504, 9.381], ["Si", 3.53, 3.522, 9.369], ["Si", 4.754, 6.028, 9.37], ["Si", 6.95, 4.711, 4.981], ["Si", 1.334, 4.839, 4.981], ["Ta", 4.142, 4.775, 5.057], ["Si", 3.613, 1.26, 7.198], ["Si", 4.671, 8.29, 7.199], ["Ta", 6.225, 1.373, 7.214], ["Ta", 2.059, 8.177, 7.214], ["Ta", -0.054, 7.093, 5.193], ["Si", 2.599, 6.916, 5.004], ["Si", 5.685, 2.634, 5.004], ["Si", 2.47, 2.836, 4.497], ["Si", 5.814, 6.714, 4.497], ["Ta", 0.054, 2.457, 5.193], ["Si", 7.624, 8.439, 7.229], ["Si", 0.66, 1.111, 7.229], ["Si", 6.95, 4.839, 11.56], ["Si", 1.334, 4.711, 11.56], ["Ta", 4.142, 4.775, 11.484], ["Si", 4.671, 1.26, 9.343], ["Si", 3.613, 8.29, 9.343], ["Ta", 6.225, 8.177, 9.327], ["Ta", 2.058, 1.373, 9.327], ["Si", 7.624, 1.111, 9.312], ["Si", 0.66, 8.439, 9.312], ["Ta", 0.054, 7.093, 11.348], ["Si", 2.47, 6.714, 12.044], ["Si", 5.814, 2.836, 12.044], ["Si", 2.599, 2.634, 11.537], ["Si", 5.685, 6.916, 11.537], ["Ta", -0.054, 2.457, 11.348]]}, "notes_on_the_results": {"doubts": ["An atom moved by 0.8 Å from the ideal cut, so this has partly rebuilt itself, and may no longer have the named faces or the crystal's packing."]}, "run_times": ["r²SCAN relaxation of a bulk crystal, in VASP, 2 runs (9 atoms): 101 to 241 s each on 16 vCPUs (AMD EPYC).", "r²SCAN bands of a bulk crystal, in VASP (9 atoms): 383 s on 32 vCPUs (Intel Xeon).", "PBEsol relaxation of a bulk crystal, in VASP, 2 runs (9 atoms): 39 to 92 s each on 16 vCPUs (AMD EPYC).", "PBEsol bands of a bulk crystal, in VASP (9 atoms): 187 s on 32 vCPUs (AMD EPYC).", "RPBE relaxation of a bulk crystal, in VASP, 2 runs (9 atoms): 45 to 143 s each on 16 vCPUs (AMD EPYC, Intel Xeon).", "RPBE bands of a bulk crystal, in VASP (9 atoms): 181 s on 32 vCPUs (AMD EPYC).", "PBEsol bands with spin–orbit coupling of a bulk crystal, in VASP (9 atoms): 596 s on 32 vCPUs (AMD EPYC).", "PBEsol relaxation of a wire, in VASP, 2 runs (42 atoms): 1,375 to 2,352 s each on 32 vCPUs (AMD EPYC).", "r²SCAN relaxation of a wire, in VASP (42 atoms): 2,385 s on 32 vCPUs (AMD EPYC).", "r²SCAN single point of a wire, in VASP, 2 runs (42 atoms): 1,202 to 1,285 s each on 32 vCPUs (AMD EPYC, Intel Xeon).", "r²SCAN bands of a wire, in VASP (42 atoms): 2,079 s on 32 vCPUs (AMD EPYC).", "r²SCAN single point of a bulk crystal, in VASP (9 atoms): 406 s on 16 vCPUs (AMD EPYC).", "PBEsol bands of a wire, in VASP (42 atoms): 1,625 s on 32 vCPUs (AMD EPYC).", "PBEsol single point of a bulk crystal, in VASP (9 atoms): 120 s on 16 vCPUs (Intel Xeon).", "RPBE bands of a wire, in VASP (42 atoms): 1,381 s on 32 vCPUs (AMD EPYC).", "RPBE single point of a bulk crystal, in VASP (9 atoms): 163 s on 16 vCPUs (AMD EPYC).", "PBEsol bands with spin–orbit coupling of a wire, in VASP (42 atoms): 5,039 s on 32 vCPUs (AMD EPYC)."]}